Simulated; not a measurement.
{"formula": "LuNbO4", "space_group": "P2/c", "property": "large polarons", "method": {"name": "r²SCAN, by Fröhlich's model and Feynman's solution of it, from the band masses, the Born charges and the vibrations at Γ", "program": "dft", "known_error": "In our tests on six simple semiconductors and halides, the electrons' coupling lay within 20% of the value that follows from measurements in five (listed by Devreese, arXiv:cond-mat/0004497) and was half of it in CuCl (whose measured phonon we took from memory), and holes, edges of d or f bands and compounds of Pb, Bi or Po weren't tested."}, "notes": ["r²SCAN puts lutetium's filled 4f level too high, which may make the holes too heavy. In our tests on 66 wide-gap oxides of Lu, their conductivity mass in r²SCAN was typically 1.5 times that on HSE06's bands, and in 20 it was over twice that.", "Masses are in electron masses, at the polar phonons' energy from each band edge, and α is the Fröhlich coupling. The model leaves out short-range forces, which can trap a carrier whatever its α.", "Here k is in the reciprocal vectors of the cell that is given.", "The remaining notes are on the crystal's structure and ground state.", "In a wide-gap oxide of Ti, V, Nb, Ta, Mo or W, the gap in r²SCAN is typically 0 to 15% below the measured edge of absorption, by our tests."], "caution": "Some of these results are doubtful; see the notes after them.", "structure": {"cell": {"a": 5.051, "b": 5.358, "c": 5.246, "beta": 95.29}, "sites": [["Lu", "2e", 0, 0.2409, 0.25], ["Nb", "2f", 0.5, 0.7088, 0.25], ["O", "4g", 0.2503, 0.0744, 0.5891], ["O", "4g", 0.2605, 0.4403, 0.9799]], "relaxed_in": "r²SCAN", "starting_structure": "a calculated one from the Materials Project"}, "values": {"electron_frohlich_coupling": 3.66, "electron_polaron_binding_meV": 273, "electron_polaron_mass_m_e": 7.4, "hole_frohlich_coupling": 3.29, "hole_polaron_binding_meV": 244, "hole_polaron_mass_m_e": 5.2, "mean_longitudinal_polar_phonon_meV": 71}, "ground_state": {"method": "r²SCAN", "program": "dft", "energy_above_hull_meV_per_atom": 0, "magnetic_order": "none"}, "notes_on_the_results": {"notes": ["ε∞ is 4.69 and ε₀ is 17.7, and 1/ε∞ − 1/ε₀, as a mean over directions, is 0.156. The longitudinal polar modes that screen most lie between 33 and 103 meV. One mean stands for them only roughly.", "Electrons, at a point near k = (0.37, 0.5, 0.29): the conductivity mass is 3.1, and α uses ⟨√m⟩² = 2.7. Summed over the polar modes, α is 3.66, and with a mean phonon of 71 meV the length √(ħ/2mω) is 4.4 Å. The polaron is bound by 273 meV, and its mass is 7.4. So heavy a carrier, with so short a length, may really be a small polaron, which this model doesn't describe.", "Holes, at Γ: the conductivity mass is 2.3, and α uses ⟨√m⟩² = 2.2. Summed over the polar modes, α is 3.29, and with a mean phonon of 71 meV the length √(ħ/2mω) is 4.9 Å. The polaron is bound by 244 meV, and its mass is 5.2. With the band's anisotropy, the coupling adds to the polaron's mass, to first order, as α = 3.66 would in a round band. By direction and band, the masses run from about 0.99 to 3.7 or more, so one mass stands for them only roughly. So heavy a carrier, with so short a length, may really be a small polaron, which this model doesn't describe.", "Each band within 0.12 eV of an edge is calculated out to 0.4 Å⁻¹ from it, and interpolated smoothly between the calculated directions. The conductivity mass is from the carriers' mean squared speed in those bands, by Boltzmann's weights. Their kT is set to two fifths of the phonons' energy, so that a parabolic band's current would be carried at that energy.", "For the coupling and the range of masses, a band is taken as a parabola in each direction, which understates α and the polaron's mass where it flattens further out. Where it doesn't reach the phonons' energy, the parabola is fitted where it comes nearest to that, and is rough. In the coupling, a split-off band counts by its Boltzmann factor at 300 K, or is left out if it's over 0.04 eV away and flat in some direction. A polaron's mass is the conductivity mass times the factor that Feynman's whole solution gives for the ellipsoid that best fits its band."]}, "run_times": {"this_property": ["r²SCAN DFPT Γ-point phonons, permittivity and Born charges with their ground state (12 atoms, 72 k-points, further k-points of its own for the field's response): 25 s on 16 vCPUs (AMD EPYC).", "r²SCAN single point with band energies (12 atoms, 72 k-points, bands at 197 k-points): 13 s on 16 vCPUs (AMD EPYC).", "r²SCAN single point with band energies, 2 runs (12 atoms, 72 k-points): 7 s (bands at 1 k-point) and 14 s (bands at 105 k-points) on 4 vCPUs (AMD EPYC).", "Together these used 12 vCPU-minutes."]}}